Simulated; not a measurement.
{"formula": "C15H13MnNO5", "space_group": "P-1", "property": "refractive index and optical absorption", "method": {"name": "r²SCAN+rVV10 by independent particles, moved to HSE06's gap, without excitons, local fields, phonons or spin–orbit coupling", "program": "dft", "known_error": "We have no test on magnets, and in our tests on 54 other crystals with direct gaps over 1.2 eV, it missed the refractive index measured below the gap by 3% on average."}, "notes": ["The onsets share the error of HSE06's gap. In our tests on eight chalcogenides of divalent manganese, HSE06 missed the measured gap by 0.3 eV on average, and was about 1 eV too narrow in the one oxide.", "Coordinates of k are in the reciprocal axes of the conventional cell.", "The remaining notes are on the crystal's structure and ground state.", "Without a U, the gap in r²SCAN+rVV10 of a compound with moments on an open d shell can be several times too narrow.", "r²SCAN+rVV10 can choose the wrong magnetic order, or give one to a crystal that really has none."], "caution": "Some of these results are doubtful; see the notes after them.", "structure": {"cell": {"a": 7.309, "b": 10.172, "c": 10.779, "alpha": 114.18, "beta": 104.28, "gamma": 96.36}, "sites": [["N", "2i", 0.1793, 0.7281, 0.9227], ["H", "2i", 0.0918, 0.577, 0.4826], ["H", "2i", 0.0222, 0.6849, 0.7185], ["H", "2i", 0.032, 0.7257, 0.4474], ["H", "2i", 0.0802, 0.3127, 0.8097], ["H", "2i", 0.192, -0.005, 0.3389], ["H", "2i", 0.2374, 0.661, 0.4156], ["H", "2i", 0.2513, 0.2883, 0.4607], ["H", "2i", 0.3614, 0.5678, 0.1972], ["H", "2i", 0.2028, 0.3889, 0.0818], ["H", "2i", 0.3585, 0.0496, 0.5938], ["H", "2i", 0.3395, 0.7686, 0.1254], ["H", "2i", 0.3637, 0.5205, 0.6935], ["H", "2i", 0.4299, 0.4304, 0.0641], ["Mn", "1a", 0, 0, 0], ["Mn", "1d", 0.5, 0, 0], ["C", "2i", 0.0342, 0.4811, 0.7414], ["C", "2i", 0.0869, 0.626, 0.4095], ["C", "2i", 0.0731, 0.6327, 0.7854], ["C", "2i", 0.0932, 0.0321, 0.6432], ["C", "2i", 0.1095, -0.0034, 0.4103], ["C", "2i", 0.1096, 0.4307, 0.8409], ["C", "2i", 0.1916, 0.0637, 0.7962], ["C", "2i", 0.2015, 0.0285, 0.552], ["C", "2i", 0.2215, 0.5307, 0.9816], ["C", "2i", 0.2534, 0.6808, 0.0205], ["C", "2i", 0.3083, 0.4779, 0.088], ["C", "2i", 0.3596, 0.3818, 0.4788], ["C", "2i", 0.3682, 0.2326, 0.23], ["C", "2i", 0.4225, 0.5103, 0.6081], ["C", "2i", 0.4368, 0.3709, 0.3698], ["O", "2i", 0.0949, 0.1028, 0.8821], ["O", "2i", 0.2008, 0.1546, 0.1975], ["O", "2i", 0.2146, 0.8724, 0.9632], ["O", "2i", 0.3638, 0.049, 0.8277], ["O", "2i", 0.4803, 0.2047, 0.1559]], "relaxed_in": "r²SCAN+rVV10", "starting_structure": "a measured one from the Crystallography Open Database"}, "values": {"refractive_index_at_long_wavelengths": 1.77, "electronic_permittivity": 3.15, "refractive_index_at_589_nm": 1.86, "refractive_index_at_589_nm_by_polarisation": {"at 10° from a": 1.74, "at 7° from c": 1.87, "nearly perpendicular to the ac plane": 1.97}, "birefringence_at_long_wavelengths": 0.158, "birefringence_at_589_nm": 0.229, "abbe_number": null, "onset_of_direct_absorption_at_1_per_μm_eV": 2.64, "onset_above_band_gap_eV": 0.11, "onset_of_direct_absorption_at_10_per_μm_eV": 2.98, "direct_absorption_at_589_nm_per_μm": 0, "efficiency_of_an_ideal_solar_cell_0.5_μm_thick_by_direct_absorption_percent": 8.3}, "ground_state": {"method": "r²SCAN+rVV10", "program": "dft", "energy_above_hull_meV_per_atom": 205, "magnetic_order": "ferrimagnetic"}, "notes_on_the_results": {"notes": ["Every transition is moved up by 1.42 eV, which makes the least direct gap 2.60 eV, as in HSE06. The band gap in HSE06 is 2.53 eV, and without a phonon or the flip of a spin nothing is absorbed between the two.", "The transition across r²SCAN+rVV10's least direct gap, at a point near k = (0.26, −0.34, 0.31), is forbidden or nearly so: its Kane energy 2|p|²/m is under 0.01 eV. The first transition at that point whose mean Kane energy is 1 eV or more lies 2.91 eV higher.", "Some polarisation reaches 1 per μm at 2.62 eV, and at 2.96 eV all of them do, a spread of 0.34 eV. The first polarisation lies at 38° from b and the last at 17° from a, 54° apart. In between, the strongest absorption falls back to 0.35 per μm, at 2.88 eV.", "Up to 10 eV, the mean ε₂, smoothed by 0.1 eV, has 5 peaks, of which the lowest in energy and the most prominent are 2.3 at 3.1 eV, 3.3 at 5.7 eV, 3.6 at 6.8 eV and 1.1 at 8.5 eV.", "The mean index rises by 0.1279 from 656 to 486 nm, for an Abbe number of 6.7, which doesn't count, since the crystal absorbs at or near those wavelengths.", "Sunlight (AM1.5G) offers 5.9 mA/cm² above the band gap of 2.53 eV, of which a film 500 nm thick on a mirror, with no reflection at its front, absorbs 4.0 by direct transitions. With only the radiative loss of a perfect absorber with that gap, a film's efficiency would be 8.3%. That is as uncertain as the absorption near the edge.", "The shift exceeds the gap that it corrects, so the strength of the absorption near the edge is uncertain. Where that absorption is strong, the index is uncertain too, even at long wavelengths. In a magnet one shift for all transitions is crude, and those within an ion's own shell, which colour many such crystals, are missing.", "The remaining notes are on the crystal's structure and ground state.", "Its opposed Mn moments are equal, as in an antiferromagnet, and it counts as ferrimagnetic only because no symmetry relates their sites."]}, "run_times": {"this_property": ["HSE06 single point with band energies (70 atoms, 12 k-points, bands at 10 k-points, spin-polarised): 98 s on 32 vCPUs (AMD EPYC).", "r²SCAN+rVV10 single point with independent-particle optics (70 atoms, 80 k-points, 301 bands, k·p interpolation between the k-points, spin-polarised): 5.2 min on 16 vCPUs (AMD EPYC).", "r²SCAN+rVV10 single point with independent-particle optics (70 atoms, 80 k-points, 1 k-point for the optics, 94 empty bands, spin-polarised): 3.6 min on 16 vCPUs (AMD EPYC).", "Together these used 3.2 vCPU-hours."]}}